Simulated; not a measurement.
{"formula": "AgAlTe2", "space_group": "Pmn2_1", "property": "band gap", "method": {"name": "HSE06, without phonons or spin–orbit coupling, but for the values that name the coupling", "program": "dft", "known_error": "In our tests on 80 compounds of Cu or Ag, HSE06 missed the measured gap by 0.35 eV on average, and was usually too narrow."}, "notes": ["The change that spin–orbit coupling makes to the gap is from HSE06 made self-consistent with it.", "Coordinates of k are in the reciprocal axes of the conventional cell."], "structure": {"cell": {"a": 4.399, "b": 8.867, "c": 6.255}, "sites": [["Ag", "2a", 0, 0.1382, 0], ["Al", "2a", 0, 0.6304, 0.0398], ["Te", "2a", 0, 0.3835, 0.2838], ["Te", "2a", 0, 0.8753, 0.2414]], "relaxed_in": "r²SCAN+rVV10", "starting_structure": "a calculated one from the Alexandria database"}, "values": {"band_gap_eV": 0.68, "gap_type": "indirect", "valence_top_at": "zone-boundary point k = (0, 0.5, 0)", "conduction_bottom_at": "Γ", "least_direct_gap_eV": 0.79, "least_direct_gap_at": "Γ", "band_gap_with_spin_orbit_eV": 0.68, "least_direct_gap_with_spin_orbit_eV": 0.73}, "measured": ["Measured on AgAlTe2 (I-42d): band gap 2.3 eV.", "Measured on AgAlTe2 (chalcopyrite, I-42d): band gap 2.35 eV.", "Measured on AgAlTe2 (I-42d): band gap 2.27 eV.", "Measured on AgAlTe2 (chalcopyrite, I-42d): band gap 2.27 eV (300 K).", "Measured on AgAlTe2 (I-42d): band gap 2.35 eV."], "ground_state": {"method": "r²SCAN+rVV10", "program": "dft", "energy_above_hull_meV_per_atom": 82, "band_gap_eV": 0.34, "band_gap_with_spin_orbit_eV": 0.35, "magnetic_order": "none"}, "notes_on_the_results": {"notes": ["The coupling changes the ground state's gap, and its direct gaps on average, by so little that the bands are taken not to be inverted by it.", "The remaining notes are on the crystal's structure and ground state.", "The crystal lies 82 meV per atom above another structure of this formula, a measured one (COD 1509169) in space group I-42d."]}, "run_times": {"this_property": ["HSE06 single point with band energies, 2 runs (8 atoms): 22 s (45 k-points, bands at 5 k-points) and 37 s (90 k-points, bands at 4 k-points) on 16 vCPUs (AMD EPYC).", "HSE06 single point, 2 runs (8 atoms): 31 s (45 k-points) and 75 s (90 k-points) on 16 vCPUs (AMD EPYC).", "HSE06+SOC single point with band energies (8 atoms, 45 k-points, bands at 1 k-point): 2.8 min on 16 vCPUs (AMD EPYC).", "Together these used 89 vCPU-minutes."]}}